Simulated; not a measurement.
{"formula": "CuPtTaO6", "space_group": "P4_2nm", "property": "magnetic ground state among collinear orders", "method": {"name": "r²SCAN", "program": "dft", "known_error": "On insulators without a U in our tests, it told rightly whether a magnet has a net moment or is an antiferromagnet in 124 of 135, missed measured ordered moments by 0.4 μB on average, and gave an order to 9 of 22 that really have none. Its competing phases and elements may have used any of our builds. Put on one zero, their energies agreed within 0.13 meV per atom in nine of ten, but about one magnetic run in fifty ended in another state."}, "notes": ["The moments are spins alone, and a site's is that within a sphere whose radius is about 0.4 of its atom's shortest bond.", "A label such as O1 counts that element's sites, in the structure's order.", "The values with spin–orbit coupling rest on a further run, with no atom moved and the spins started along c. All the others leave it out.", "r²SCAN binds monovalent Cu in oxides too weakly against divalent Cu and the metal, by about 0.1 eV for each Cu atom in our test against measurement. So it makes Cu₂O unstable against CuO and Cu, though the real one is stable."], "caution": "Some of these results are doubtful; see the notes after them.", "structure": {"cell": {"a": 4.608, "c": 9.173}, "sites": [["Cu", "2a", 0, 0, 0], ["Pt", "2a", 0, 0, 0.3348], ["Ta", "2a", 0, 0, 0.668], ["O", "4c", 0.1974, 0.1974, 0.5046], ["O", "4c", 0.1934, 0.1934, 0.1672], ["O", "4c", 0.1973, 0.1973, 0.8299]], "relaxed_in": "r²SCAN", "starting_structure": "a calculated one from the Alexandria database"}, "values": {"magnetic_order": "antiferromagnetic", "kind_of_order_is_decided_in_this_method": true, "net_moment_μB_per_formula_unit": 0.0, "site_moments_μB": {"Cu": [0.97, -0.97], "O1": [0.1, -0.1], "O2": [0.12, -0.12], "O3": [0.11, -0.11]}, "with_spin_orbit": {"sizes_of_spin_moments_μB": {"Cu": 0.96}}, "without_it_on_the_same_k_points": {"sizes_of_spin_moments_μB": {"Cu": 0.97}}, "list_of_orders": [{"order": "the ground state's order (spins opposed in half of the Cu–Cu pairs at 4.61 Å and half at 5.63 Å)", "energy_meV_per_magnetic_atom": -56}, {"order": "spins opposed in none of the Cu–Cu pairs at 4.61 Å and all at 5.63 Å", "energy_meV_per_magnetic_atom": -18.0}, {"order": "spins opposed in all of the Cu–Cu pairs at 4.61 Å and half at 5.63 Å", "energy_meV_per_magnetic_atom": -16.6}, {"order": "spins opposed in none of the Cu–Cu pairs at 4.61 Å and half at 5.63 Å", "energy_meV_per_magnetic_atom": -9.3}, {"order": "parallel spins", "energy_meV_per_magnetic_atom": 0}]}, "ground_state": {"method": "r²SCAN", "program": "dft", "energy_above_hull_meV_per_atom": 50}, "notes_on_the_results": {"notes": ["By their coarse meshes of k-points, the list's energies can be several meV off.", "Spins are opposed in half of the Cu–Cu pairs at 4.61 Å and in half at 5.63 Å. The spins form (100) layers 2.3 Å apart, two up and two down.", "This is the lowest state found from 12 collinear starts. The list's distances and energies, per Cu, are from rougher runs with fewer k-points, on the structure relaxed from parallel spins. With the two compared states relaxed and with the full k-points, this state lies 56 meV per Cu below parallel spins. The list leaves out further states, from +4.0 up. In the list, the states at −18.0, −9.3 and 0 are metals.", "The ground state's band edges weren't searched for again with spin–orbit coupling, so its gap with that may be too wide.", "Without a U, the gap in r²SCAN of a compound with moments on an open d shell can be several times too narrow."]}}